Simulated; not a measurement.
{"formula": "C16H18Au2Cl2S2", "space_group": "P2_1/c", "property": "electric field gradients and quadrupole couplings", "method": {"name": "r²SCAN+rVV10", "program": "dft", "known_error": "These runs use's own PAW data, which differ from the ground state's."}, "notes": ["The gradients are for atoms at rest. Vzz is the tensor's principal value of largest size. A coupling is the size of eQVzz/h, for the isotope's tabulated quadrupole moment Q (Stone, IAEA, INDC(NDS)-0833, 2021). A site's number counts its element's sites in the structure's order.", "Spin–orbit coupling is left out, which can move the gradients at and beside Au. In our tests it moved some heavy elements' by next to nothing, and Bi's in Bi₂Se₃ by over half.", "Our tests had no ²H. Where water or a CH₃, NH₃ or NH₄ group turns, a measured coupling is an average, and can be far smaller.", "The remaining notes are on the crystal's structure and ground state.", "In a crystal of molecules, the gap in r²SCAN+rVV10 was typically 35 to 45% narrower than by G₀W₀ in our tests."], "caution": "Some of these results are doubtful; see the notes after them.", "structure": {"cell": {"a": 12.07, "b": 8.974, "c": 8.881, "beta": 110.92}, "sites": [["Au", "4e", 0.1858, 0.0241, 0.1274], ["C", "4e", 0.0382, 0.5511, 0.0672], ["C", "4e", 0.0654, 0.0248, 0.7289], ["C", "4e", 0.2865, 0.6213, 0.3746], ["C", "4e", 0.3484, 0.7507, 0.9455], ["C", "4e", 0.3356, 0.5171, 0.3006], ["C", "4e", 0.4618, 0.7281, 0.9444], ["C", "4e", 0.4481, 0.5435, 0.2969], ["C", "4e", 0.5113, 0.6699, 0.3688], ["H", "4e", 0.0161, 0.5498, 0.7487], ["H", "4e", 0.0088, 0.1559, 0.435], ["H", "4e", 0.1204, 0.5771, 0.0472], ["H", "4e", 0.1153, 0.1282, 0.7407], ["H", "4e", 0.3091, 0.6704, 1.0027], ["H", "4e", 0.289, 0.0844, 0.7488], ["H", "4e", 0.5124, 0.6316, 1.0044], ["H", "4e", 0.4, 0.1879, 0.1322], ["H", "4e", 0.4875, 0.4624, 0.2409], ["S", "4e", 0.1447, 0.5996, 0.3929], ["Cl", "4e", 0.232, 0.1351, 0.3737]], "relaxed_in": "r²SCAN+rVV10", "starting_structure": "a measured one from the Crystallography Open Database"}, "values": {"sites": {"Au": {"Vzz_1e21_V_per_m2": -50.1, "asymmetry": 0.13, "Vzz_axis": "along its bonds to Cl and S", "isotope": "197Au", "quadrupole_coupling_size_MHz": 662, "highest_NQR_line_MHz": 332}, "C1": {"Vzz_1e21_V_per_m2": 0.98, "asymmetry": 0.98}, "C2": {"Vzz_1e21_V_per_m2": 3.36, "asymmetry": 0.23}, "C3": {"Vzz_1e21_V_per_m2": -2.93, "asymmetry": 0.21}, "C4": {"Vzz_1e21_V_per_m2": 3.1, "asymmetry": 0.2}, "C5": {"Vzz_1e21_V_per_m2": 2.95, "asymmetry": 0.21}, "C6": {"Vzz_1e21_V_per_m2": 3.27, "asymmetry": 0.09}, "C7": {"Vzz_1e21_V_per_m2": 3.23, "asymmetry": 0.11}, "C8": {"Vzz_1e21_V_per_m2": 3.4, "asymmetry": 0.1}, "H1": {"Vzz_1e21_V_per_m2": 2.55, "asymmetry": 0.06, "isotope": "2H", "quadrupole_coupling_size_MHz": 0.176, "highest_NQR_line_MHz": 0.135}, "H2": {"Vzz_1e21_V_per_m2": 2.57, "asymmetry": 0.05, "isotope": "2H", "quadrupole_coupling_size_MHz": 0.178, "highest_NQR_line_MHz": 0.136}, "H3": {"Vzz_1e21_V_per_m2": 2.6, "asymmetry": 0.04, "isotope": "2H", "quadrupole_coupling_size_MHz": 0.18, "highest_NQR_line_MHz": 0.137}, "H4": {"Vzz_1e21_V_per_m2": 2.53, "asymmetry": 0.03, "isotope": "2H", "quadrupole_coupling_size_MHz": 0.175, "highest_NQR_line_MHz": 0.133}, "H5": {"Vzz_1e21_V_per_m2": 2.72, "asymmetry": 0.08, "isotope": "2H", "quadrupole_coupling_size_MHz": 0.188, "highest_NQR_line_MHz": 0.145}, "H6": {"Vzz_1e21_V_per_m2": 2.75, "asymmetry": 0.09, "isotope": "2H", "quadrupole_coupling_size_MHz": 0.19, "highest_NQR_line_MHz": 0.146}, "H7": {"Vzz_1e21_V_per_m2": 2.76, "asymmetry": 0.05, "isotope": "2H", "quadrupole_coupling_size_MHz": 0.191, "highest_NQR_line_MHz": 0.146}, "H8": {"Vzz_1e21_V_per_m2": 2.73, "asymmetry": 0.06, "isotope": "2H", "quadrupole_coupling_size_MHz": 0.189, "highest_NQR_line_MHz": 0.144}, "H9": {"Vzz_1e21_V_per_m2": 2.76, "asymmetry": 0.06, "isotope": "2H", "quadrupole_coupling_size_MHz": 0.191, "highest_NQR_line_MHz": 0.146}, "S": {"Vzz_1e21_V_per_m2": -17.6, "asymmetry": 0.56, "isotope": "33S", "quadrupole_coupling_size_MHz": 29.5, "highest_NQR_line_MHz": 15.5}, "Cl": {"Vzz_1e21_V_per_m2": 18.0, "asymmetry": 0.05, "isotope": "35Cl", "quadrupole_coupling_size_MHz": 35.5, "highest_NQR_line_MHz": 17.8}}}, "ground_state": {"method": "r²SCAN+rVV10", "program": "dft", "energy_above_hull_meV_per_atom": 117, "magnetic_order": "none"}, "notes_on_the_results": {"notes": ["Among the atoms of Au, Vzz lies along 2 different directions.", "By Löwdin's projections in the DFT code, Au's d orbitals hold 9.67 electrons, and dxy + dx²−y² − (dxz + dyz)/2 − dz² is +0.28, with z along the axis of Vzz. These counts move charge from anions to cations, so they compare only between sites with like neighbours, and to about 0.03 electron. A positive imbalance makes Vzz more positive, but uneven p orbitals, which aren't counted, often outweigh it.", "The gradient at Au is less sure than the known error says. Those of linear gold(I) were 11 to 38% too small, and those of square-planar gold(III) up to 1.9 mm/s off, most of all where the measured one is near zero.", "Where the asymmetry is near 1, Vzz's sign and axis say little.", "The remaining notes are on the crystal's structure and ground state.", "The crystal's relaxation moved far from the starting structure.", "Its volume ends 6% smaller and its cell's b ends 8% shorter than in the measured structure from which it began. The calculation leaves out thermal and zero-point expansion."]}, "run_times": {"this_property": ["r²SCAN+rVV10 single point with electric field gradients (80 atoms, 54 k-points): 1.9 min on 4 vCPUs (Intel Xeon).", "r²SCAN+rVV10 single point (80 atoms, 54 k-points): 72 s on 16 vCPUs (Intel Xeon).", "Together these used 27 vCPU-minutes."]}}